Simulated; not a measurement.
{"formula": "Ni7AlSb2As2", "space_group": "I4/mmm", "property": "Bader charges", "method": {"name": "r²SCAN, with Bader's analysis of the density", "program": "our DFT code", "known_error": "In our tests on over 100 crystals, our DFT code's and VASP's mean charges of an element differed by 0.01 e in the median, and by about 0.3 e at most, in perchlorates, where our DFT code's match a calculation with all the electrons."}, "notes": ["Sites are numbered by element in the order of the structure's list, and are given only where an element's atoms differ by 0.05 e or more.", "A Bader charge is not an oxidation state: in a salt it's usually smaller, and in an alloy it also counts how the atoms share the space.", "Our own script averages the atoms' charges, and gives any maximum of the density on a bond between two like atoms of a non-metal or metalloid to those atoms.", "Electrons between the atoms, as in an electride, count as an atom's unless the density has a maximum there.", "The values leave out spin–orbit coupling."], "values": {"mean_charges_e": {"Ni": -0.32, "Al": 2.01, "Sb": 0.26, "As": -0.15}, "charges_of_unlike_sites_e": {"Ni1": -0.6, "Ni2": -0.18, "Ni3": -0.32}, "mean_basin_volumes_Å3": {"Ni": 13.0, "Al": 5.2, "Sb": 22.1, "As": 20.2}}, "structure": {"cell": {"a": 3.588, "c": 28.146}, "sites": [["Ni", "2a", 0, 0, 0], ["Ni", "4e", 0, 0, 0.1955], ["Ni", "8g", 0, 0.5, 0.062], ["Al", "2b", 0, 0, 0.5], ["Sb", "4e", 0, 0, 0.288], ["As", "4e", 0, 0, 0.113]], "relaxed_in": "r²SCAN", "starting_structure": "a calculated one from the Alexandria database"}, "ground_state": {"method": "r²SCAN", "program": "our DFT code", "energy_above_hull_meV_per_atom": 55, "magnetic_order": "none"}, "run_times": {"this_property": ["Our DFT code, r²SCAN single point with Bader charges (12 atoms, 484 k-points): 46 s on 4 vCPUs (Intel Xeon)."]}}